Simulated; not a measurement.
{"formula": "Zr3AuZn3", "space_group": "Imm2", "property": "Mössbauer parameters", "of": {"nucleus": "197Au"}, "method": {"name": "r²SCAN", "program": "dft", "known_error": "Those of linear gold(I) were 11 to 38% too small, and those of square-planar gold(III) up to 1.9 mm/s off, most of all where the measured one is near zero. These runs use the DFT code's usual PAW data, as the ground state did."}, "notes": ["The hyperfine field rests on the calculated magnetic order, leaves out its orbital and dipolar parts, which can be as large, and isn't given as a value. It has hardly been tested at this nucleus, and may be several times off.", "Spin–orbit coupling is left out, which can move the gradients at and beside Au. In our tests it moved some heavy elements' by next to nothing, and Bi's in Bi₂Se₃ by over half.", "The gradients are those of the magnetic state, whose order, uneven filling of the orbitals or slight distortion can give a site a gradient or an asymmetry that the structure's symmetry forbids.", "The line was fitted to shifts from −1.47 to +2.45 mm/s, so one outside that range may be further off."], "caution": "The crystal's structure or ground state is in some doubt; see the notes after the results.", "structure": {"cell": {"a": 3.251, "b": 4.276, "c": 18.667}, "sites": [["Zr", "2a", 0, 0, 0], ["Zr", "2a", 0, 0, 0.401], ["Zr", "2b", 0, 0.5, 0.1971], ["Au", "2b", 0, 0.5, 0.7664], ["Zn", "2a", 0, 0, 0.5584], ["Zn", "2a", 0, 0, 0.8452], ["Zn", "2b", 0, 0.5, 0.629]], "relaxed_in": "r²SCAN", "starting_structure": "a calculated one from the Alexandria database"}, "values": {"sites": {"Au": {"isomer_shift_mm_per_s": null, "quadrupole_splitting_mm_per_s": 3.82, "Vzz_1e21_V_per_m2": 35.9, "asymmetry": 0.13, "Vzz_axis": "along a", "contact_hyperfine_field_T": null}}}, "ground_state": {"method": "r²SCAN", "program": "dft", "energy_above_hull_meV_per_atom": 69, "magnetic_order": "ferromagnetic", "kind_of_order_is_decided_in_this_method": false}, "notes_on_the_results": {"notes": ["The parameters are for atoms at rest. Velocities are for the γ ray of 77.3 keV. The splitting has the sign of eQVzz, for the ground level's tabulated quadrupole moment Q of +547 mb (Stone, IAEA, INDC(NDS)-0833, 2021).", "At Au the isomer shift comes out as +5.06 mm/s.", "At Au the calculation gives a contact hyperfine field of −18.5 T, counted as positive along the crystal's net spin moment.", "By Löwdin's projections in the DFT code, Au's d orbitals hold 9.59 electrons, and dxy + dx²−y² − (dxz + dyz)/2 − dz² is −0.03, with z along the axis of Vzz. These counts move charge from anions to cations, so they compare only between sites with like neighbours, and to about 0.03 electron. A positive imbalance makes Vzz more positive, but uneven p orbitals, which aren't counted, often outweigh it.", "The isomer shift is against a source in Pt, from the density at the nucleus by a straight line that is fitted to the measured shifts of 12 sites. It misses those by nearly a fifth of their range, so the shift isn't given as a value.", "The remaining notes are on the crystal's structure and ground state.", "The magnetic order is undecided, since the lowest states are too close to rank with confidence. DFT often gives a metal weak moments that the real one lacks, so this one's may not be real."]}, "run_times": {"this_property": ["r²SCAN single point with electric field gradients (7 atoms, 3,125 k-points, spin-polarised): 3.7 min on 16 vCPUs (Intel Xeon).", "r²SCAN single point with electric field gradients on a coarser k-mesh as a check (7 atoms, 1,620 k-points, spin-polarised): 6.7 min on 4 vCPUs (Intel Xeon).", "r²SCAN single point (7 atoms, 720 k-points, spin-polarised): 63 s on 16 vCPUs (AMD EPYC).", "Together these used 1.7 vCPU-hours."]}}